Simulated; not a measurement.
{"fragment": "SiOH", "formula": "SiHO", "face": "Ru(0001)", "about": "Part of a network of reactions for the thermal atomic layer deposition of Ru on itself. The slab was cut from the crystal at rev-vdW-DF2's lattice (a = 2.711, c = 4.276 Å), and is 6.4 Å thick, with its lowest 50% of atoms held. In rev-vdW-DF2's tests of this slab with Cl, CO and an adatom, a finer k-mesh than the energies' moved an energy of adsorption by up to 0.01 eV (0.5%), a wider cell (where the site was the same) by 0.01 eV (0.6%), and more held layers by 0.07 eV (3.3%), where the percentages are of those energies' mean size.", "method": "Plane-wave PAW DFT. rev-vdW-DF2 made the structures and vibrations, from starts that learned potentials proposed, and r²SCAN+rVV10, optB88-vdW and RPBE are single points on those structures. optB88-vdW is close kin to rev-vdW-DF2, so their agreement shows little, and RPBE has no dispersion, so it binds large fragments too weakly. A star marks what is adsorbed. Each fragment is alone in its cell on a clean face, where a film that grows is crowded and rough. Energies are electronic, with no zero-point energy unless they say so. The slab is Ru64, with its lowest 32 atoms held, in a cell of 1.02 nm² by 22.5 Å, with a dipole correction. Its k-mesh is 2×2 shifted for structures and 3×3 shifted for energies, which are extrapolated from a Gaussian smearing of 0.2 eV. Each energy had a search for lower electronic states. rev-vdW-DF2's also tested for a magnet, and the other methods have spin only where it found one. Free molecules and solids were relaxed in rev-vdW-DF2 too, in cells and meshes of their own, and each method has one cutoff for them and the slab. Atoms count as bonded within 1.22 times the sum of their covalent radii plus 0.1 Å, and hollows of different stacking aren't told apart. Wavenumbers are with the slab held still, so by the reduced mass the stretch of a bond to one of its atoms is too low, by up to about half where that atom is much the lighter.", "search": "The learned potential PET-MAD relaxed 40 starts, which were made by docking it at random sites. It then tried 16 changes to the lowest. Another learned potential relaxed 96 more starts. DFT relaxed 2 of the proposed structures.", "known_errors": ["Against 9 binding energies of H, O and small molecules on Ru, Rh and Ir, derived from measurements, the mean absolute error was 0.33 eV (29% of the mean size) in rev-vdW-DF2, 0.49 (43%) in r²SCAN+rVV10, 0.33 (29%) in optB88-vdW and 0.29 (25%) in RPBE. In rev-vdW-DF2, all of them were too strong. RPBE's error is mostly that of NH₃ and two alkanes, which it binds too weakly or not at all. In rev-vdW-DF2, 7 differences between them of over 0.2 eV (0.61 on average) were 25% off, and 100% had the right sign. So rev-vdW-DF2 missed our pass mark (0.2 eV and 25%, with differences under 50% off and 85% right in sign). Trends between faces are barely tested. No measured case had a halogen, a precursor or a large ligand, or was on Mo or a compound.", "A random 75 early fragments were searched again, about three times as hard and from another seed. In rev-vdW-DF2 that found a state over 0.1 eV lower (3% of a mean formation energy) in 6 of them, by at most 0.8 eV. The larger ones among them had had about 50 to 65 starts on PET-MAD, where later ones have 112."], "formation_energy_eV": {"reaction": "H2O(g) + SiH4(g) → SiOH* + 2.5 H2(g)", "rev-vdW-DF2": -2.55, "r²SCAN+rVV10": -2.73, "optB88-vdW": -2.47, "RPBE": -1.96, "range": "0.77 eV, 32% of their mean size (0.26 eV without RPBE)", "signs": "agree"}, "in_rev-vdW-DF2": {"bonded": "Si to 3 Ru", "bonds_to_the_slab_Å": {"Si3–Ru(s)": [2.35, 2.38, 2.38]}, "own_bonds_Å": {"O1–H2": 0.97, "O1–Si3": 1.64}, "bader_charge_e": 0.48, "bader_charges_e": {"O1": -1.38, "H2": 0.59, "Si3": 1.28}, "work_function_eV": {"clean": 5.3, "with_it": 5.01}, "d_band_centre_of_the_bonded_atoms_when_clean_eV": -1.46, "largest_move_of_a_slab_atom_Å": 0.1, "wavenumbers_cm-1": "78i 100 102 192 203 284 710 898 3712", "poses_and_their_eV_above_it_on_the_structures_mesh": [["Si to 3 Ru", 0.0], ["Si to 3 Ru", 0.13]], "structure_Å": "O1 0.00 0.00 3.39; H2 0.67 0.49 3.89; Si3 0.04 0.02 1.75; Ru(s) -1.36 -0.80 0.05; Ru(s) 1.50 -0.79 0.04; Ru(s) 0.07 1.68 0.05"}, "run_times": ["a search for a fragment's poses with the learned potential PET-MAD (67 atoms): 126 s on 16 vCPUs (AMD EPYC).", "relaxations with a learned potential, and not DFT (67 atoms): 10 s on one shared H100.", "rev-vdW-DF2 relaxation of a slab, 4 runs (64 to 67 atoms): 29 to 106 s each on 16 vCPUs (AMD EPYC).", "rev-vdW-DF2 single point on a slab, with a search for lower electronic states, 3 runs (64 to 67 atoms): 16 to 333 s each on 16 vCPUs (AMD EPYC).", "r²SCAN+rVV10 single point on a slab, with a search for lower electronic states, 2 runs (64 to 67 atoms): 130 to 179 s each on 16 vCPUs (AMD EPYC).", "optB88-vdW single point on a slab, with a search for lower electronic states, 2 runs (64 to 67 atoms): 32 to 76 s each on 16 vCPUs (AMD EPYC).", "RPBE single point on a slab, with a search for lower electronic states, 2 runs (64 to 67 atoms): 24 to 52 s each on 16 vCPUs (AMD EPYC).", "rev-vdW-DF2 force constants of an adsorbate by finite differences in the DFT code (67 atoms): 315 s on 16 vCPUs (AMD EPYC)."]}